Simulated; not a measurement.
{"formula": "EuSnSbO6", "space_group": "P312", "property": "lattice thermal conductivity", "of": {"temperature_K": 300}, "method": {"name": "the phonons' Boltzmann equation with three-phonon, four-phonon and isotope scattering but none by spins, and wave-like tunnelling between branches, on forces from r²SCAN", "program": "The DFT code, phono3py 4.13 and FourPhonon 1.3, with our own scripts for the force constants", "known_error": "In our test of r²SCAN near 300 K on 44 crystals that are bonded in three dimensions, it lay typically 13% above single crystals' measured values and 50% above polycrystals', and one in ten was off by a factor of 2. None of those was a metal or a magnet, or held hydrogen."}, "notes": ["The crystal is taken as perfectly ordered, and any mixing of its elements on one kind of site, as in a solid solution, would usually lower the conductivity, and greatly if their masses differ widely.", "The conductivity is a mean over directions, for the perfect lattice as it is at 0 K, whether or not that survives to this temperature.", "The force constants were fitted to the forces in 158 randomly displaced supercells, with Born charges found by perturbation theory with PBEsol+U, on the crystal as relaxed in that, with a U of 8.8 eV on Eu.", "The forces are those of the ferromagnetic state that was calculated, at 0 K. Heat that the spins carry is left out, and so is their scattering of phonons. That scattering would lower the lattice's part, above all where the spins are disordered. In our test at 300 K, MnF₂, MnO and MnTe, and NiO and Fe₂O₃ with a U, came out at 0.7 to 1.4 times their measured conductivities, but Cr₂O₃ at 3.4 times.", "The strongest bonds set the cubic forces' share, which says little of a loosely held atom.", "The carriers' medians are weighted by the heat that each mode carries, and that of the free path needn't be the product of the other two. These medians follow whichever modes still carry the heat, so more scattering can raise them.", "Branches are counted from the lowest at each wavevector.", "The phonons' mesh has 1,331 wavevectors, and a listed mode's share of the heat is that of all its equivalent wavevectors together. The modes nearest Γ also stand for the longer waves that the mesh misses, so their shares, and those of the lowest frequencies, depend on the mesh.", "Tunnelling between branches is in the conductivity, and is left out of the shares of the heat and of the medians.", "The heat capacity and the diffusivity too are the vibrations' alone.", "Wavevectors q are in the reciprocal axes of the conventional cell.", "The values leave out spin–orbit coupling.", "The remaining notes are on the crystal's structure and ground state.", "r²SCAN puts Eu's filled 4f levels too high, which narrows the gap of a compound of divalent Eu or closes it, and its volume can be 5% too small. It also binds trivalent Eu too weakly, by about 0.6 eV for each Eu atom beyond its usual error, in our test against measurement.", "Beside the open 4f shell of trivalent Ce, Eu or Yb, the gap in r²SCAN usually opens at the 4f levels, and was 4 to 8 times too narrow in our tests on five oxides.", "r²SCAN can choose the wrong magnetic order, or give one to a crystal that really has none."], "caution": "The crystal's structure or ground state is in some doubt; see the notes after the results.", "structure": {"cell": {"a": 5.314, "c": 4.981}, "sites": [["Eu", "1a", 0, 0, 0], ["Sn", "1d", "1/3", "2/3", 0.5], ["Sb", "1f", "2/3", "1/3", 0.5], ["O", "6l", 0.3659, 0.0105, 0.2788]], "relaxed_in": "r²SCAN", "starting_structure": "a calculated one, made by putting other elements into a structure from the Materials Project or the Crystallography Open Database and relaxing it with the learned potential PET-OMat"}, "values": {"conductivity_W_per_m_K": 9.0, "conductivity_by_axis_W_per_m_K": {"a": 9.8, "b": 9.8, "c": 7.4}, "isotopically_pure_conductivity_W_per_m_K": 9.1, "conductivity_in_100_nm_grains_W_per_m_K": 6.1, "conductivity_by_axis_within_one_100_nm_grain_W_per_m_K": {"a": 6.5, "b": 6.5, "c": 5.2}, "frequency_below_which_heat_is_carried_in_100_nm_grains_cm-1": {"50%": 82, "90%": 271}, "percent_of_heat_by_the_lowest_three_branches_in_100_nm_grains": 70, "lattice_thermal_diffusivity_mm2_per_s": 3.9, "isochoric_heat_capacity_MJ_per_m3_K": 2.33, "heat_carriers": {"median_free_path_nm": 36, "median_speed_km_per_s": 2.7, "median_lifetime_ps": 13, "percent_of_heat_capacity_that_carries_half_the_heat": 1.8}, "frequency_below_which_heat_is_carried_cm-1": {"50%": 70, "90%": 204}, "percent_of_heat_by_frequency_cm-1": {"0 to 50": 27, "50 to 100": 47, "100 to 150": 11, "150 to 200": 5, "200 to 250": 2, "250 to 300": 3, "300 to 350": 2, "over 350": 3}, "percent_of_heat_by_branch": {"1": 23, "2": 26, "3": 31, "4": 3, "5": 2, "6": 1, "7 to 27": 15}, "modes_that_carry_the_most_heat": [{"branch": 3, "at": "q = (1/11, 0, 0)", "equivalent_wavevectors": 6, "frequency_cm-1": 41, "speed_km_per_s": 6.2, "lifetime_ps": 47, "percent_of_heat": 5.6}, {"branch": 3, "at": "q = (1/11, 0, 1/11)", "equivalent_wavevectors": 12, "frequency_cm-1": 50, "speed_km_per_s": 5.7, "lifetime_ps": 23, "percent_of_heat": 3.9}, {"branch": 1, "at": "q = (1/11, 0, 1/11)", "equivalent_wavevectors": 12, "frequency_cm-1": 25, "speed_km_per_s": 3.0, "lifetime_ps": 51, "percent_of_heat": 2.5}, {"branch": 2, "at": "q = (1/11, 0, 1/11)", "equivalent_wavevectors": 12, "frequency_cm-1": 26, "speed_km_per_s": 3.0, "lifetime_ps": 52, "percent_of_heat": 2.5}, {"branch": 3, "at": "q = (1/11, 1/11, 0)", "equivalent_wavevectors": 6, "frequency_cm-1": 70, "speed_km_per_s": 5.9, "lifetime_ps": 25, "percent_of_heat": 2.0}, {"branch": 2, "at": "q = (1/11, 0, 0)", "equivalent_wavevectors": 6, "frequency_cm-1": 23, "speed_km_per_s": 3.4, "lifetime_ps": 56, "percent_of_heat": 2.0}, {"branch": 3, "at": "q = (0, 0, 1/11)", "equivalent_wavevectors": 2, "frequency_cm-1": 30, "speed_km_per_s": 4.8, "lifetime_ps": 78, "percent_of_heat": 1.9}, {"branch": 3, "at": "q = (2/11, 0, 1/11)", "equivalent_wavevectors": 12, "frequency_cm-1": 84, "speed_km_per_s": 5.3, "lifetime_ps": 15, "percent_of_heat": 1.7}], "heat_capacity_weighted_anharmonic_linewidth_percent_of_frequency": 1.0, "cubic_forces_at_classical_thermal_displacements_percent_of_harmonic": 14, "four_phonon_percent_of_heat_carrying_phonons_scattering": 3, "tunnelling_percent_of_conductivity": 2}, "ground_state": {"method": "r²SCAN", "program": "dft", "energy_above_hull_meV_per_atom": 28, "magnetic_order": "ferromagnetic", "kind_of_order_is_decided_in_this_method": false}, "notes_on_the_results": {"notes": ["The conductivity would be 3% higher without four-phonon scattering, and 1% higher in the relaxation-time approximation.", "Our own correction for the longest sound waves, which phono3py's mesh samples poorly, gives 9% of the conductivity.", "The grains' walls are taken to scatter every phonon. The conductivity in grains includes 0.19 W/(m K) of tunnelling, which was calculated again with the walls' scattering added to the modes' widths. The values by axis within one grain include tunnelling.", "By the fitted force constants, the lowest optical mode at Γ is 130 cm⁻¹, moving the atoms mostly along c, with 45% of its kinetic energy on Sb, 31% on Sn and 16% on O; and the lowest mode of the waves that double the cell, at L, is 46 cm⁻¹, with 57% of its kinetic energy on Eu, 20% on Sn and 14% on Sb. A mode can be low because its atoms are heavy, so these shares needn't show which atom is held most loosely.", "A separate calculation of its harmonic spectrum, by frozen waves, found no imaginary mode at its own wavevectors.", "The remaining notes are on the crystal's structure and ground state.", "Its Eu has a moment of about 6 μB, which marks it as trivalent, or nearly so. The real trivalent ion has no moment in its ground state, since its orbital moment, which is left out here, cancels its spin. r²SCAN also puts its one empty majority-spin 4f level at or just above the Fermi level, which closes any real gap or makes it far too narrow.", "The magnetic order is undecided, since the lowest states are too close to rank with confidence.", "A distortion to a lower symmetry strains the crystal by up to 0.6% and shifts atoms by up to 0.01 Å, which is averaged out in the structure that is given."]}, "run_times": {"this_property": ["Drawing of randomly displaced supercells: 1 s on 4 vCPUs (AMD EPYC).", "r²SCAN single point, 162 runs (spin-polarised): from 8 s (27 atoms, 18 k-points) to 95 s (45 atoms, 30 k-points) on 16 vCPUs, summing to 83 min.", "PBEsol+U single point, 4 runs (9 atoms, spin-polarised): from 11 s (45 k-points, light settings) to 38 s (90 k-points) on 4 vCPUs (Intel Xeon), summing to 89 s.", "PBEsol+U search for the lowest filling of the orbitals, 2 runs (9 atoms, 3×3×3 k-mesh, spin-polarised, light settings): 12 s to 2.3 min each on 4 vCPUs (Intel Xeon).", "PBEsol+U relaxation (9 atoms, 90 k-points, spin-polarised, 7 steps): 58 s on 4 vCPUs (Intel Xeon).", "PBEsol+U relaxation (9 atoms, 300 k-points, spin-polarised, 2 steps): 22 s on 16 vCPUs (Intel Xeon).", "PBEsol+U single point with band energies, 2 runs (9 atoms, 300 k-points, spin-polarised): 8 s (bands at 73 k-points) and 9 s (bands at 153 k-points) on 16 vCPUs (AMD EPYC).", "PBEsol+U single point with band energies (9 atoms, 300 k-points, bands at 17 k-points, spin-polarised): 61 s on 4 vCPUs (Intel Xeon).", "PBEsol+U DFPT permittivity and Born charges with their ground state (9 atoms, 120 k-points, 288-point k-mesh for the field's response in a reduced basis, 576-point k-mesh for the sum of the electric susceptibility, spin-polarised): 4.2 min on 16 vCPUs (Intel Xeon).", "phono3py and FourPhonon, phonon Boltzmann transport with three-phonon scattering and randomly sampled four-phonon processes, after a fit of force constants to given forces (9 atoms, 1,331 three-phonon q-points): 5.9 min on 16 vCPUs (AMD EPYC).", "Together these used 25 vCPU-hours."]}}